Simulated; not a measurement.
{"formula": "LiTaS2", "space_group": "P6_3/mmc", "property": "effective masses", "method": {"name": "r²SCAN without spin–orbit coupling or phonons, as the bare bands' conductivity masses, averaged over each edge's carriers at 300 K", "program": "The DFT code and BoltzTraP2 26.3.1", "known_error": "In our tests against HSE06 with spin–orbit coupling, r²SCAN's mean masses were 8% off for the electrons of 12 semiconductors and 13% off for the holes of nine, which were mostly too light."}, "notes": ["A carrier's mass is the harmonic mean over directions.", "The distance to the next band is the least at one k-point, among the states within 0.1 eV of the edge.", "Coordinates of k are in the reciprocal axes of the conventional cell."], "structure": {"cell": {"a": 3.348, "c": 12.914}, "sites": [["Li", "2a", 0, 0, 0], ["Ta", "2b", 0, 0, 0.25], ["S", "4f", "1/3", "2/3", 0.1283]], "relaxed_in": "r²SCAN", "starting_structure": "a calculated one from the Materials Project"}, "values": {"electron_mass_mₑ": 0.54, "electron_masses_by_direction_mₑ": {"in the ab plane": 0.62, "along c": 0.43}, "electron_density_of_states_mass_mₑ": 1.8, "effective_density_of_conduction_states_at_300_K_per_cm3": 5.9e+19, "conduction_bottom_at": "near k = (0.17, 0.17, 0)", "distance_to_the_next_conduction_band_eV": 0.55, "hole_mass_mₑ": 0.57, "hole_masses_by_direction_mₑ": {"in the ab plane": 0.56, "along c": 0.58}, "hole_density_of_states_mass_mₑ": 0.57, "effective_density_of_valence_states_at_300_K_per_cm3": 1.1e+19, "valence_top_at": "Γ", "distance_to_the_next_valence_band_eV": 0.72}, "ground_state": {"method": "r²SCAN", "program": "dft", "energy_above_hull_meV_per_atom": 0, "magnetic_order": "none"}, "notes_on_the_results": {"notes": ["The remaining notes are on the crystal's structure and ground state.", "At its size, the gap in r²SCAN is typically 20 to 40% too narrow, by our tests, and can be under half the real one."]}, "run_times": {"this_property": ["r²SCAN single point with band energies, 5 runs (8 atoms, 243 k-points): from 4 s (bands at 57 k-points) to 10 s (bands at 185 k-points) on 4 vCPUs (AMD EPYC), summing to 30 s.", "r²SCAN single point with band energies, 2 runs (8 atoms, 243 k-points, bands at 320 k-points): 7 s each on 16 vCPUs (AMD EPYC).", "BoltzTraP2, band interpolation and Boltzmann transport (8 atoms, 3 bands, 368 irreducible k-points): 40 s on 4 vCPUs (Intel Xeon).", "Together these used 8.4 vCPU-minutes."]}}